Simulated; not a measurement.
{"formula": "Zr8FeGa2", "space_group": "C2/m", "property": "electric field gradients and quadrupole couplings", "method": {"name": "r²SCAN", "program": "dft", "known_error": "In our tests on 74 crystals, none a known magnet or with a U, 83 quadrupole couplings lay typically 10% from the measured ones, but small ones can be far off, and in four salts with nearly degenerate d orbitals Fe's Mössbauer splittings were mostly 1.6 to 3 times too large."}, "notes": ["The gradients are for atoms at rest. Vzz is the tensor's principal value of largest size. A coupling is the size of eQVzz/h, for the isotope's tabulated quadrupole moment Q (Stone, IAEA, INDC(NDS)-0833, 2021). A site's number counts its element's sites in the structure's order.", "The gradients are those of the magnetic state, whose order, uneven filling of the orbitals or slight distortion can give a site a gradient or an asymmetry that the structure's symmetry forbids. Where it makes a site's atoms differ, the largest is given. An NQR line leaves out the hyperfine field of that order, which would split it.", "The remaining notes are on the crystal's structure and ground state.", "r²SCAN puts the magnetic metals Cr, Fe and Co too low in energy beside many of their compounds, so one that has been made can seem unstable, most of all where that element is among its competing phases."], "caution": "Some of these results are doubtful; see the notes after them.", "values": {"sites": {"Zr1": {"Vzz_1e21_V_per_m2": -2.77, "asymmetry": 0.87, "isotope": "91Zr", "quadrupole_coupling_size_MHz": 11.8, "highest_NQR_line_MHz": 3.19}, "Zr2": {"Vzz_1e21_V_per_m2": -6.45, "asymmetry": 0.1, "isotope": "91Zr", "quadrupole_coupling_size_MHz": 27.4, "highest_NQR_line_MHz": 8.21}, "Zr3": {"Vzz_1e21_V_per_m2": 7.74, "asymmetry": 0.63, "isotope": "91Zr", "quadrupole_coupling_size_MHz": 32.9, "highest_NQR_line_MHz": 9.27}, "Zr4": {"Vzz_1e21_V_per_m2": -2.7, "asymmetry": 0.98, "isotope": "91Zr", "quadrupole_coupling_size_MHz": 11.5, "highest_NQR_line_MHz": 3.05}, "Fe": {"Vzz_1e21_V_per_m2": 8.45, "asymmetry": 0.02}, "Ga": {"Vzz_1e21_V_per_m2": 4.94, "asymmetry": 0.54, "Vzz_axis": "at 73° to its shortest bond (to Zr)", "isotope": "69Ga", "quadrupole_coupling_size_MHz": 20.4, "highest_NQR_line_MHz": 10.7}}}, "structure": {"cell": {"a": 16.89, "b": 4.273, "c": 6.364, "beta": 97.65}, "sites": [["Zr", "4i", 0.0974, 0, 0.5195], ["Zr", "4i", 0.1443, 0, 0.0299], ["Zr", "4i", 0.2828, 0, 0.6577], ["Zr", "4i", 0.4957, 0, 0.2326], ["Fe", "2a", 0, 0, 0], ["Ga", "4i", 0.3186, 0, 0.2247]], "relaxed_in": "r²SCAN", "starting_structure": "a calculated one from the Alexandria database"}, "ground_state": {"method": "r²SCAN", "program": "dft", "energy_above_hull_meV_per_atom": 125, "magnetic_order": "ferrimagnetic", "kind_of_order_is_decided_in_this_method": false}, "notes_on_the_results": {"notes": ["By Löwdin's projections, Ga's p orbital along the axis of Vzz holds 0.87 electrons, and the two across it 0.92 each on average. These counts move charge from anions to cations, so they compare only between sites with like neighbours, and to about 0.03 electron. In our tests an imbalance of under 0.2 electron followed the gradient poorly.", "At Zr1, Zr2, Zr3, Zr4 and Fe, a coarser mesh of k-points may change the gradient by up to a quarter, or by 0.04 × 10²¹ V/m² where it is small.", "Where the asymmetry is near 1, Vzz's sign and axis say little.", "The remaining notes are on the crystal's structure and ground state.", "The magnetic order is undecided, since the lowest states are too close to rank with confidence. DFT often gives a metal weak moments that the real one lacks, so this one's may not be real."]}, "run_times": {"this_property": ["r²SCAN single point with electric field gradients, 2 runs (11 atoms, spin-polarised): 88 s (864 k-points) and 2.6 min (392 k-points) on 16 vCPUs.", "r²SCAN single point (11 atoms, 392 k-points, spin-polarised): 3.2 min on 16 vCPUs (Intel Xeon).", "Together these used 1.9 vCPU-hours."]}}